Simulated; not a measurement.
{"formula": "ZnIn2Te3Se", "space_group": "P1", "property": "self-trapping of a carrier as a small polaron", "of": {"carrier": "electron"}, "method": {"name": "r²SCAN+rVV10 supercell at one k-point, searched from several distortions in PBEsol, with the carrier's self-interaction avoided by taking its energy from an orbital of the distorted, neutral cell and its forces from a run with a twentieth of it, and corrected for the cell's size", "program": "VASP 6.6.1, with our DFT code for the permittivities, and pydefect 0.10.1 for the correction", "known_error": "In 34 cases in oxides and halides, of which only three were free holes, it agreed with measurement on whether a carrier traps itself."}, "notes": ["A starting distortion around a single atom was calculated for In, and for no other element.", "Only a few of the crystal's bonds and sites were distorted, so a trap elsewhere isn't ruled out.", "The values leave out spin–orbit coupling.", "The remaining notes are on the crystal's structure and ground state.", "The gap in r²SCAN+rVV10 is typically 20 to 30% too narrow, by our tests.", "With spin–orbit coupling a gap in r²SCAN+rVV10 is usually too narrow, so it needn't be nearer the real one than the gap without."], "values": {"trapping_energy_eV": 0.0}, "structure": {"cell": {"a": 6.047, "b": 6.06, "c": 7.409, "alpha": 65.96, "beta": 65.98, "gamma": 89.43}, "sites": [["Zn", "1a", 0, 0, 0], ["In", "1a", 0.2355, 0.7572, 0.4841], ["In", "1a", 0.4818, 0.5195, 0.9975], ["Te", "1a", 0.393, 0.3567, 0.7263], ["Te", "1a", 0.6425, 0.1416, 0.2621], ["Te", "1a", 0.8585, 0.9348, 0.7283], ["Se", "1a", 0.0877, 0.6283, 0.247]], "relaxed_in": "r²SCAN+rVV10", "starting_structure": "a calculated one from the Open Quantum Materials Database"}, "ground_state": {"method": "r²SCAN+rVV10", "program": "our DFT code", "energy_above_hull_meV_per_atom": 9, "magnetic_order": "none"}, "notes_on_the_results": {"notes": ["The supercell has 49 atoms, and its images lie 11.3 Å apart. In that cell, at one mean-value k-point, away from Γ, VASP relaxed three starting distortions with PBEsol, and then with r²SCAN+rVV10 the lowest that stayed localised and the likeliest that didn't. In r²SCAN+rVV10, at that k-point, the undistorted cell's lowest empty orbital is 47% on In, 40% on Te and 10% on Se, counting only what lies within spheres about the atoms, which would miss much of it if it is s-like.", "No self-trapped electron was found. Held on and around one In (one with 1 Se and 3 Te neighbours), it costs 0.49 eV more than a free electron at the conduction-band bottom, and is on the verge of spreading out. So the trapping energy is given as 0. A large polaron, wider than the cell, isn't ruled out."]}, "run_times": {"this_property": ["Our DFT code, r²SCAN single point, 2 runs (7 atoms): 15 s (48 k-points) and 35 s (180 k-points) on 4 vCPUs (AMD EPYC).", "Our DFT code, r²SCAN single point with band energies (7 atoms, 48 k-points, bands at 196 k-points): 14 s on 16 vCPUs (AMD EPYC).", "Our DFT code, r²SCAN single point with band energies (7 atoms, 48 k-points, bands at 22 k-points): 16 s on 4 vCPUs (AMD EPYC).", "Our DFT code, r²SCAN DFPT Γ-point phonons, permittivity and Born charges with their ground state (7 atoms, 120 k-points, 448-point k-mesh for the density and further k-points of its own for the field's response): 4.7 min on 16 vCPUs (Intel Xeon).", "pydefect, finite-size charge corrections, 3 runs: 2 to 4 s each on 4 vCPUs, summing to 9 s."]}}